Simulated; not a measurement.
{"formula": "CeRh3", "space_group": "Pm-3m", "property": "relaxed structure and ground state", "method": {"name": "PBE", "program": "VASP 6.6.1", "in_general": "The crystal is relaxed with density functional theory in VASP, a plane-wave PAW code, using PBE, a GGA functional, with spin. DFT starts from a learned potential's guess (PET-MAD or PET-OMat) where that lies near the starting structure, and from the starting structure too where the guess goes far. A few collinear magnetic orders are tried wherever a moment survives, and the relaxation keeps the starting symmetry unless such an order lowers it. All this is at 0 K, for perfectly ordered crystals, without zero-point energy, spin–orbit coupling, a Hubbard U or long-range dispersion forces. VASP gives the energies, forces and stresses, and our own optimiser moves the atoms and the cell, with the stress corrected for the finite cutoff."}, "notes": ["Ce's 4f electrons are in the valence. Functionals often place such levels poorly, and we haven't tested PBE on them."], "values": {"volume_Å3_per_atom": 16.74, "density_g_per_cm3": 11.13, "formation_energy_eV_per_atom": -0.611, "band_gap_eV": 0.0, "magnetic_order": "none"}, "structure": {"cell": {"a": 4.06}, "sites": [["Ce", "1a", 0, 0, 0], ["Rh", "3c", 0, 0.5, 0.5]], "relaxed_in": "PBE", "starting_structure": "a measured one from the Crystallography Open Database", "before_relaxation": {"space_group": "Pm-3m", "cell": {"a": 4.023}, "sites": [["Ce", "1a", 0, 0, 0], ["Rh", "3c", 0, 0.5, 0.5]]}}, "measured": ["Measured at an unlisted temperature: a = 4.023 Å (Harris et al., Journal of the Less-Common Metals 29, 299, 1972; COD 1524497). The relaxed volume is 2.8% larger."], "notes_on_the_results": {"notes": ["Relaxed CeRh₃: space group Pm-3m, 4 atoms in the primitive cell, 16.74 Å³ per atom, 11.13 g/cm³", "Neighbours: Ce has 12 Rh at 2.87 Å [cuboctahedron]. Rh has 4 Ce at 2.87 Å and 8 Rh at 2.87 Å [cuboctahedron].", "Formation energy: −0.611 eV per atom, from fcc Ce (space group Fm-3m) and fcc Rh (space group Fm-3m).", "Magnetism: no moments. No lower state came from starting with parallel spins.", "Band gap (PBE): none, so it is a metal. The density of states at the Fermi level, averaged over about 0.1 eV, is 0.88 per eV per atom."]}, "run_times": {"this_calculation": ["VASP, PBE single point, 3 runs (4 atoms, light settings): from 24 s (500 k-points) to 37 s (500 k-points, spin-polarised) on 16 vCPUs, summing to 91 s.", "The learned potential PET-OMat, finite-difference Hessian to precondition DFT's relaxation, 2 runs (4 atoms): 9 s each on 4 vCPUs (AMD EPYC).", "VASP, PBE relaxation, 2 runs (4 atoms, 2 steps): 41 s (500 k-points) and 65 s (13×13×13 k-mesh) on 16 vCPUs (AMD EPYC).", "VASP, PBE single point with band energies (4 atoms, 686 k-points, bands at 78 k-points): 38 s on 16 vCPUs (AMD EPYC).", "Together these used 64 vCPU-minutes."]}}